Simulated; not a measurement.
{"formula": "Ba2YTaO6", "space_group": "Fm-3m", "property": "Seebeck coefficient against doping and temperature", "of": {"carriers": "electrons"}, "method": {"name": "Boltzmann equation at a constant relaxation time, on r²SCAN's bands with spin–orbit coupling", "program": "The DFT code and BoltzTraP2 26.3.1"}, "notes": ["BoltzTraP2 interpolated the bands from 77 k-points that symmetry leaves distinct, and misses further points near the edges by about 1 meV.", "Each mass is that of one parabolic band with as many electrons and the same conductivity or Seebeck coefficient.", "While one sign of carrier conducts, the coefficient depends on how the relaxation time changes with energy, and not on its length. The second set of values has scattering in proportion to the density of states, which in doped crystals missed measurements by more, nearly always falling short, and sometimes had the wrong sign.", "Doping only moves the Fermi level in the static crystal's bands, which is crude at 10²¹ per cm³. Phonon drag and polarons are left out, and whether the crystal can be so doped or so heated isn't calculated.", "The remaining notes are on the crystal's structure and ground state.", "In a wide-gap oxide of Ti, V, Nb, Ta, Mo or W, the gap in r²SCAN is typically 0 to 15% below the measured edge of absorption, by our tests."], "caution": "Some of these results are doubtful; see the notes after them.", "values": {"net_doping_per_cm3": [1e+18, 1e+19, 1e+20, 1e+21], "seebeck_coefficient_microvolt_per_K": {"300 K": [-550, -355, -182, -74], "600 K": [-675, -478, -287, -126], "900 K": [-737, -539, -343, -162]}, "seebeck_coefficient_with_scattering_by_density_of_states_microvolt_per_K": {"300 K": [-468, -274, -109, -41], "600 K": [-584, -388, -202, -84], "900 K": [-659, -462, -270, -120]}, "conductivity_over_relaxation_time_1e18_per_ohm_m_s": {"300 K": [0.038, 0.38, 3.7, 36], "600 K": [0.037, 0.37, 3.7, 35], "900 K": [0.036, 0.36, 3.5, 35]}, "fermi_level_above_the_conduction_band_bottom_eV": {"300 K": [-0.09, -0.03, 0.04, 0.19], "600 K": [-0.26, -0.14, -0.01, 0.17], "900 K": [-0.44, -0.27, -0.08, 0.15]}, "conductivity_mass_in_electron_masses": {"300 K": [0.74, 0.74, 0.75, 0.78], "600 K": [0.77, 0.77, 0.77, 0.8], "900 K": [0.79, 0.79, 0.79, 0.82]}, "seebeck_mass_in_electron_masses": {"300 K": [1.6, 1.6, 1.8, 2.5], "600 K": [2.0, 2.1, 2.1, 2.4], "900 K": [2.2, 2.2, 2.2, 2.3]}, "highest_power_factor_over_relaxation_time_1e10_W_per_m_K2_s": {"300 K": 20, "600 K": 56, "900 K": 91}, "doping_at_that_power_factor_per_cm3": {"300 K": 9e+20, "600 K": 1e+21, "900 K": 1e+21}, "seebeck_coefficient_at_that_power_factor_microvolt_per_K": {"300 K": -78, "600 K": -128, "900 K": -162}, "with_a_coefficient_of_at_least_100_microvolt_per_K": {"highest_power_factor_over_relaxation_time_1e10_W_per_m_K2_s": {"300 K": 18}, "doping_at_that_power_factor_per_cm3": {"300 K": 5e+20}, "seebeck_coefficient_at_that_power_factor_microvolt_per_K": {"300 K": -100}}, "gap_of_these_bands_eV": 3.93}, "structure": {"cell": {"a": 8.458}, "sites": [["Ba", "8c", 0.25, 0.25, 0.25], ["Y", "4a", 0, 0, 0], ["Ta", "4b", 0.5, 0.5, 0.5], ["O", "24e", 0.2643, 0, 0]], "relaxed_in": "r²SCAN", "starting_structure": "a calculated one from the Materials Project"}, "ground_state": {"method": "r²SCAN", "program": "dft", "energy_above_hull_meV_per_atom": 0, "magnetic_order": "none"}, "notes_on_the_results": {"notes": ["The bands have a gap of 3.93 eV, against a gap of 4.00 eV without spin–orbit coupling.", "Within 0.3 eV of their bottom, the conduction bands have minima at Γ (one valley, shared by 2 bands) and at Γ (one valley, 0.23 eV higher).", "The highest power factor is sought among the dopings of 10¹⁷ to 10²¹ per cm³ that give the coefficient the carriers' own sign, and leave the Fermi level within 0.5 eV of the gap. At 900 K it is still rising at one of those limits. At 300 K its coefficient is under 100 μV/K in size, so the carriers' own conduction of heat would leave a poor thermoelectric."], "on_the_method": {"known_error": "In our only tests with gaps over 1 eV in r²SCAN, on three oxides and TiCoSb, whose gaps reach 2.2 eV, it fell short of all 14 measured coefficients, typically by a third."}}, "run_times": {"this_property": ["r²SCAN+SOC single point with band energies, 2 runs (10 atoms, 4×4×4 k-mesh): 8 s (bands at 20 k-points) and 13 s (bands at 59 k-points) on 16 vCPUs (AMD EPYC).", "r²SCAN+SOC single point with band energies (10 atoms, 4×4×4 k-mesh, bands at 18 k-points): 21 s on 4 vCPUs (AMD EPYC).", "BoltzTraP2, band interpolation and Boltzmann transport (10 atoms, 14 bands, 77 irreducible k-points): 7 s on 4 vCPUs (Intel Xeon).", "BoltzTraP2, band interpolation and search for valleys (10 atoms, 14 bands, 77 irreducible k-points): 3 s on 4 vCPUs (Intel Xeon).", "Together these used 7.7 vCPU-minutes."]}}